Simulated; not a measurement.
{"series": "Au through graphene with no defect, under biaxial tension", "what_changes": "the strain", "about": "These values are gathered from the members' own records, and the series may have further members that aren't given here. A pair of members is compared in the methods that have both. The methods disagree on it if two put it in opposite orders, each by more than any stated margin, and it's otherwise too close to tell if one is within that margin. Signs are counted likewise. A percentage is null where the mean size is within the margin. Agreement between methods doesn't show that they're right.", "quantities": [{"quantity": "the barrier for one neutral atom to pass through, from where it lands on the upper face (0 where it falls into the opening; a low one can hide a deep trap, as it leaves out the energy to get away), in eV", "methods_and_checks": ["Plane-wave PAW DFT in our DFT code, on a neutral, free-standing sheet. r²SCAN+rVV10 (in TaS₂ and NbS₂, rev-vdW-DF2) relaxed the minima and paths, which the learned potential PET-MAD-S 1.6 proposed, and the other functionals are single points at its structures. The barriers are unchecked, as we found no measured one for a metal's passage through a known opening. Against related measurements, mostly on supported sheets or bulk crystals, r²SCAN+rVV10 missed two of our marks. Taking a top under the free atom's energy plus 0.3 eV as passable, it gave 4 of 5 reported outcomes (3 of them inferred with DFT's help), but not the only one that was blocked, Au at bilayer silica. For K on graphene it gave a binding 46% (0.46 eV) stronger, and a height just over 7% lower, than those on graphite, against marks of 25% and 7%. It met our marks on 6 bond lengths in graphene's holes (1.2% off on average; 4 are EXAFS fits of N-doped carbon powders) and on adatoms' sites and magnetism (5 of 6 right, but not Co's site). The search can miss a lower path or minimum. A second one, with other random starts and twice the effort, moved 5 of 58 random cases' barriers by over 0.1 eV: one down by 0.4 eV (53%), and four up by 8 to 14%. Another learned potential led DFT to a barrier over 0.1 eV lower in 2 of 27 (by 4 to 5%), and to such a deeper minimum in 1 of 28 (by 7% of its binding). Cells about twice as large moved 10 barriers by 0.05 eV on average (1.5% of their mean, but 45% of the smallest), and their binding energies by up to 7%, though the cases that depend most on the k-mesh weren't among them. In 4 cases VASP, on the same structures, differed by up to 0.02 eV in the barrier (at most 8%) and up to 0.13 eV in the binding energy (29% of that one)."], "members": [{"member": "0%", "r²SCAN+rVV10": 10.53, "HSE06+rVV10": 11.15, "rev-vdW-DF2": 10.06, "RPBE": 9.91}, {"member": "2%", "r²SCAN+rVV10": 10.31, "HSE06+rVV10": 10.74, "rev-vdW-DF2": 10.07, "RPBE": 10.22}, {"member": "4%", "r²SCAN+rVV10": 9.14, "HSE06+rVV10": 9.43, "rev-vdW-DF2": 9.08, "RPBE": 9.39}, {"member": "6%", "r²SCAN+rVV10": 7.7, "HSE06+rVV10": 7.65, "rev-vdW-DF2": 7.92, "RPBE": 8.51}], "agreement": {"margin": 0.1, "all methods": {"on_each_member's_sign": {"agree": 4, "disagree": 0}, "on_each_pair's_order": {"agree": 5, "disagree": 1}}, "HSE06+rVV10 against r²SCAN+rVV10": {"on_each_member's_sign": {"agree": 4, "disagree": 0}, "on_each_pair's_order": {"agree": 6, "disagree": 0}, "mean_difference": 0.323, "mean_absolute_difference_as_percent_of_the_mean_size": 3.7, "mean_absolute_difference_in_changes_between_members_as_percent_of_their_mean_size": 22.3}, "rev-vdW-DF2 against r²SCAN+rVV10": {"on_each_member's_sign": {"agree": 4, "disagree": 0}, "on_each_pair's_order": {"agree": 5, "disagree": 0, "too_close_to_tell": 1}, "mean_difference": -0.137, "mean_absolute_difference_as_percent_of_the_mean_size": 2.6, "mean_absolute_difference_in_changes_between_members_as_percent_of_their_mean_size": 23.3}, "RPBE against r²SCAN+rVV10": {"on_each_member's_sign": {"agree": 4, "disagree": 0}, "on_each_pair's_order": {"agree": 5, "disagree": 1}, "mean_difference": 0.0875, "mean_absolute_difference_as_percent_of_the_mean_size": 4.7, "mean_absolute_difference_in_changes_between_members_as_percent_of_their_mean_size": 47.9}}}, {"quantity": "the atom's binding energy in the deepest minimum that was found at the opening with the sheet's atoms in their places, from the free atom (positive where it binds), in eV", "methods_and_checks": ["Plane-wave PAW DFT in our DFT code, on a neutral, free-standing sheet. r²SCAN+rVV10 (in TaS₂ and NbS₂, rev-vdW-DF2) relaxed the minima and paths, which the learned potential PET-MAD-S 1.6 proposed, and the other functionals are single points at its structures. The barriers are unchecked, as we found no measured one for a metal's passage through a known opening. Against related measurements, mostly on supported sheets or bulk crystals, r²SCAN+rVV10 missed two of our marks. Taking a top under the free atom's energy plus 0.3 eV as passable, it gave 4 of 5 reported outcomes (3 of them inferred with DFT's help), but not the only one that was blocked, Au at bilayer silica. For K on graphene it gave a binding 46% (0.46 eV) stronger, and a height just over 7% lower, than those on graphite, against marks of 25% and 7%. It met our marks on 6 bond lengths in graphene's holes (1.2% off on average; 4 are EXAFS fits of N-doped carbon powders) and on adatoms' sites and magnetism (5 of 6 right, but not Co's site). The search can miss a lower path or minimum. A second one, with other random starts and twice the effort, moved 5 of 58 random cases' barriers by over 0.1 eV: one down by 0.4 eV (53%), and four up by 8 to 14%. Another learned potential led DFT to a barrier over 0.1 eV lower in 2 of 27 (by 4 to 5%), and to such a deeper minimum in 1 of 28 (by 7% of its binding). Cells about twice as large moved 10 barriers by 0.05 eV on average (1.5% of their mean, but 45% of the smallest), and their binding energies by up to 7%, though the cases that depend most on the k-mesh weren't among them. In 4 cases VASP, on the same structures, differed by up to 0.02 eV in the barrier (at most 8%) and up to 0.13 eV in the binding energy (29% of that one)."], "members": [{"member": "0%", "r²SCAN+rVV10": 0.5, "HSE06+rVV10": 0.31, "rev-vdW-DF2": 0.37, "RPBE": -0.21}, {"member": "2%", "r²SCAN+rVV10": 0.54, "HSE06+rVV10": 0.34, "rev-vdW-DF2": 0.4, "RPBE": -0.19}, {"member": "4%", "r²SCAN+rVV10": 0.59, "HSE06+rVV10": 0.38, "rev-vdW-DF2": 0.45, "RPBE": -0.16}, {"member": "6%", "r²SCAN+rVV10": 0.66, "HSE06+rVV10": 0.44, "rev-vdW-DF2": 0.51, "RPBE": -0.1}], "agreement": {"margin": 0.1, "all methods": {"on_each_member's_sign": {"agree": 0, "disagree": 3, "too_close_to_tell": 1}, "on_each_pair's_order": {"agree": 1, "disagree": 0, "too_close_to_tell": 5}}, "HSE06+rVV10 against r²SCAN+rVV10": {"on_each_member's_sign": {"agree": 4, "disagree": 0}, "on_each_pair's_order": {"agree": 1, "disagree": 0, "too_close_to_tell": 5}, "mean_difference": -0.205, "mean_absolute_difference_as_percent_of_the_mean_size": 35.8, "mean_absolute_difference_in_changes_between_members_as_percent_of_their_mean_size": null}, "rev-vdW-DF2 against r²SCAN+rVV10": {"on_each_member's_sign": {"agree": 4, "disagree": 0}, "on_each_pair's_order": {"agree": 2, "disagree": 0, "too_close_to_tell": 4}, "mean_difference": -0.14, "mean_absolute_difference_as_percent_of_the_mean_size": 24.5, "mean_absolute_difference_in_changes_between_members_as_percent_of_their_mean_size": null}, "RPBE against r²SCAN+rVV10": {"on_each_member's_sign": {"agree": 0, "disagree": 3, "too_close_to_tell": 1}, "on_each_pair's_order": {"agree": 1, "disagree": 0, "too_close_to_tell": 5}, "mean_difference": -0.738, "mean_absolute_difference_as_percent_of_the_mean_size": 128.8, "mean_absolute_difference_in_changes_between_members_as_percent_of_their_mean_size": null}}}]}